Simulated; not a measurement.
{"formula": "BaDy2CuO5", "space_group": "Pnma", "property": "refractive index and optical absorption", "method": {"name": "r²SCAN by independent particles, moved to HSE06's gap, without excitons, local fields, phonons or spin–orbit coupling", "program": "our DFT code", "known_error": "We have no test on magnets or with 4f electrons held in the core, and in our tests on 54 other crystals with direct gaps over 1.2 eV, it missed the refractive index measured below the gap by 3% on average."}, "notes": ["The onsets share the error of HSE06's gap. In our tests on nine magnetic oxides of copper, HSE06's gap was always wider than the measured one, by 1.4 eV on average.", "The remaining notes are on the crystal's structure and ground state.", "Dy is calculated as trivalent, with its 4f electrons held in the core, so their moment and levels are left out. Its PAW file is pslibrary's, regenerated with an added f projector that was set by agreement with VASP.", "r²SCAN can choose the wrong magnetic order, or give one to a crystal that really has none."], "caution": "Some of these results are doubtful; see the notes after them.", "values": {"refractive_index_at_long_wavelengths": 2.01, "electronic_permittivity": 4.02, "refractive_index_at_589_nm": 2.05, "refractive_index_at_589_nm_by_polarisation": {"along a": 2.09, "along b": 2.08, "along c": 1.98}, "birefringence_at_long_wavelengths": 0.085, "birefringence_at_589_nm": 0.11, "abbe_number": 27, "onset_of_direct_absorption_at_1_per_μm_eV": 3.76, "onset_above_band_gap_eV": 0.01, "onset_of_direct_absorption_at_10_per_μm_eV": 3.8, "direct_absorption_at_589_nm_per_μm": 0, "efficiency_of_an_ideal_solar_cell_0.5_μm_thick_by_direct_absorption_percent": 0.4}, "structure": {"cell": {"a": 12.147, "b": 5.655, "c": 7.139}, "sites": [["Ba", "4c", 0.0949, 0.25, 0.0691], ["Dy", "4c", 0.2121, 0.25, 0.6148], ["Dy", "4c", 0.4257, 0.25, 0.8969], ["Cu", "4c", 0.3392, 0.25, 0.2837], ["O", "4c", 0.3998, 0.25, 0.5813], ["O", "8d", 0.0676, 0.5071, 0.6645], ["O", "8d", 0.2277, 0.0048, 0.3549]], "relaxed_in": "r²SCAN", "starting_structure": "a measured one from the Crystallography Open Database"}, "ground_state": {"method": "r²SCAN", "program": "our DFT code", "energy_above_hull_meV_per_atom": 0, "magnetic_order_without_4f_moments": "antiferromagnetic"}, "notes_on_the_results": {"notes": ["Every transition is moved up by 2.15 eV, which makes the least direct gap 3.75 eV, as in HSE06. That is also its band gap.", "The transition across r²SCAN's least direct gap is forbidden or nearly so: its Kane energy 2|p|²/m is under 0.01 eV. No transition at that point up to 3.0 eV higher has a mean Kane energy of 1 eV. But absorption is strong just above that gap, so the transition across the least direct gap doesn't describe the edge.", "The polarisations' onsets lie close together: their spread, from where one reaches 1 per μm to where all do, is 0.08 eV.", "Up to 11 eV, the mean ε₂, smoothed by 0.1 eV, has peaks of 2.8 at 3.9 eV and 0.93 at 5.1 eV.", "The shift exceeds the gap that it corrects, so the strength of the absorption near the edge is uncertain. Where that absorption is strong, the index is uncertain too, even at long wavelengths. In a magnet one shift for all transitions is crude, and those within an ion's own shell, which colour many such crystals, are missing. The 4f electrons of Dy are held in the core, so every transition from or to them is missing, and the real crystal can absorb light below these onsets.", "The order of its spins splits polarisations that the given structure makes alike, so the spread of the onsets is unsure, and the birefringence may owe something to that order.", "The remaining notes are on the crystal's structure and ground state.", "Without a U, the gap in r²SCAN of a compound with moments on an open d shell can be several times too narrow."]}, "run_times": {"this_property": ["Our DFT code, HSE06 single point with band energies (72 atoms, 4 k-points, bands at 6 k-points, spin-polarised): 41 min on 32 vCPUs (AMD EPYC).", "Our DFT code, r²SCAN single point with independent-particle optics (72 atoms, 48 k-points, 654 bands, k·p interpolation between the k-points, spin-polarised): 8.6 min on 16 vCPUs (AMD EPYC).", "Our DFT code, r²SCAN single point with independent-particle optics (72 atoms, 48 k-points, 1 k-point for the optics, 221 empty bands, spin-polarised): 7.8 min on 16 vCPUs (AMD EPYC).", "Together these used 26 vCPU-hours."]}}